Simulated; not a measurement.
{"formula": "Mo5As4", "space_group": "I4/m", "property": "optical response and colour of a metal", "method": {"name": "r²SCAN", "program": "dft", "known_error": "In our tests on 21 metals, its reflectance near 633 nm missed the measured one by 4 percentage points in the median, but by 19 to 28 in copper, TiN and AuAl₂, and in an earlier test by 38 in VN."}, "notes": ["The spectrum is that of independent particles, without local fields or spin–orbit coupling. The free electrons' damping isn't calculated, but taken as 0.1 eV. The transitions between bands are smeared by 0.1 eV, and their lifetimes, which would smooth peaks and dips, are left out.", "A reflectance is a flat surface's at normal incidence, and the colour is that of its mirror reflection in daylight. They and ε are means over polarisations. The film is free-standing and has that mean ε, and the sunlight is AM1.5G. The sphere is far smaller than the wavelength, and a value for a range is a mean over photon energy. The dip is the lowest clear local minimum from 390 to 750 nm, and its place is only rough.", "The lowest plasmon is taken as the first energy at which ε₁ rises through zero with an ε₂ under 2, or under 5 if that zero is sharp. The strongest peak of energy loss can lie far higher. Over 8 eV ε₁ often grazes zero, so the plasmon can be many eV wide, and another zero could have counted. Its energy hasn't been tested against measurement."], "caution": "The crystal's structure or ground state is in some doubt; see the notes after the results.", "structure": {"cell": {"a": 9.62, "c": 3.296}, "sites": [["Mo", "2a", 0, 0, 0], ["Mo", "8h", 0.299, 0.38, 0], ["As", "8h", 0.0579, 0.2846, 0]], "relaxed_in": "r²SCAN", "starting_structure": "a calculated one from the Materials Project"}, "values": {"unscreened_plasma_energy_of_free_electrons_eV": 3.34, "least_unscreened_plasma_energy_over_polarisations_eV": 2.4, "polarisation_of_plasmon_and_onset": "along c", "lowest_plasmon_eV": 22.7, "interband_onset_eV": null, "reflectance_percent": {"450 nm": 49, "550 nm": 48, "633 nm": 50, "650 nm": 51}, "permittivity_at_633_nm": {"ε1": 6.4, "ε2": 20}, "dip_in_reflectance": {"wavelength_nm": 490, "reflectance_percent": 45}, "interband_ε2": {"0.5 eV": 36, "0.75 eV": 28, "1 eV": 26, "1.25 eV": 24, "1.5 eV": 31, "2 eV": 20, "3 eV": 22, "5 eV": 13}, "colour_CIELAB": {"L*": 75, "a*": 3, "b*": 0, "C*": 3}, "sunlight_absorbed_by_an_opaque_piece_percent": 47, "daylight_through_a_10_nm_film_percent": 23, "width_of_hyperbolic_range_eV": 0.0, "absorption_of_a_small_sphere_in_water_um2_per_um3": {"400 to 700 nm": 10, "700 to 1350 nm": 4.0}, "mean_interband_ε2_from_800_to_2500_nm": 28}, "ground_state": {"method": "r²SCAN", "program": "dft", "energy_above_hull_meV_per_atom": 0, "magnetic_order": "none"}, "notes_on_the_results": {"notes": ["The free electrons' plasma energy is 3.34 eV (2.4 across c and 4.7 along c). The plasmon is given for light polarised along c, where the crystal conducts best. That polarisation's ε₁ first rises through zero at 0.90 eV, but with an ε₂ of 17 that is too damped to count as a plasmon. The lowest zero that is sharp, or has little loss, is the plasmon at 22.70 eV.", "Up to 8 eV, the mean ε₂ of the transitions between bands has local peaks of 35 at 0.6 eV, 31 at 1.6 eV and 22 at 3.0 eV. For light polarised along c, the ε₂ of the transitions between bands is already over 1 at 0.3 eV, the lowest energy that is looked at, so no onset is given. A clear window, in which it stays under 1 just above the plasmon, is looked for only where the plasmon lies under 5 eV.", "At 633 nm, depending on the polarisation, it reflects 49% across c and 51% along c, a contrast of 2 points.", "The absorption of a small sphere of it in water has no strong, clear peak between 0.5 and 5 eV, but rises to 40 μm² per μm³ by 5 eV. The sphere's plasmon needs ε₁ near −3.5 and a small ε₂.", "From 0.3 eV, the lowest energy that is looked at, to 0.90 eV, ε₁ is negative for one polarisation and positive for another, and that is the widest of several such stretches. But to count as hyperbolic it has to be larger in size than ε₂ in both, and no such range is 0.05 eV wide. Within that stretch it comes nearest at 0.44 eV, where ε is 29 + 43i across c and −80 + 51i along c.", "The remaining notes are on the crystal's structure and ground state.", "Learned potentials relaxed some other structures of this formula and put them higher, and DFT didn't calculate them, so one may still be lower."]}, "run_times": {"this_property": ["r²SCAN single point with independent-particle optics (9 atoms, 375 k-points, 71 empty bands): 23 min on 4 vCPUs (AMD EPYC)."]}}